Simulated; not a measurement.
{"formula": "Mg2CdZnSe4", "space_group": "I-42m", "property": "surface energy and band edges", "of": {"face": "(1 0 2)", "termination": "Mg2CdZnSe4, with Mg2CdZnSe4 at 2.08 Å beneath it as cut"}, "method": {"name": "r²SCAN+rVV10 on a slab, with HSE06 for the band edges that are marked so", "program": "dft", "known_error": "In our tests on ten faces, ionisation energies were on average 0.4 eV off in HSE06 and 0.8 in r²SCAN, and up to 1.1 and 1.7 too low (MgO), and seven faces' affinities 0.3 and 0.4 eV off on average, and up to 0.9 and 1.2; the surface energy is untested."}, "notes": ["The cut breaks 4.1 Mg–Se (2.56 Å), 2.0 Cd–Se (2.65 Å) and 2.0 Zn–Se (2.45 Å) bonds per nm², for the two new faces together.", "The slab is bare and stoichiometric. A learned potential (PET-OMat) chose its cut and starting positions, from which r²SCAN+rVV10 relaxed it, with its middle held. A reconstruction may have been missed.", "The remaining notes are on the crystal's structure and ground state.", "The gap in r²SCAN+rVV10 is typically 20 to 30% too narrow, by our tests."], "values": {"surface_energy_J_per_m2": 0.57, "ionisation_energy_eV": 6.3, "electron_affinity_eV": 4.07, "ionisation_energy_hse06_eV": 6.61, "electron_affinity_hse06_eV": 3.89, "gap_at_face_eV": 2.23, "tensile_surface_stress_averaged_over_directions_N_per_m": 0.2, "outer_atoms_move_out_from_slab_middle_A": {"Se": 0.16, "Mg": -0.43, "Cd": -0.47, "Zn": -0.51}}, "structure": {"cell": {"a": 5.918, "c": 11.706}, "sites": [["Mg", "4d", 0, 0.5, 0.25], ["Cd", "2a", 0, 0, 0], ["Zn", "2b", 0, 0, 0.5], ["Se", "8i", 0.2359, 0.2359, 0.3755]], "relaxed_in": "r²SCAN+rVV10", "starting_structure": "a calculated one from the Alexandria database", "slab": {"atoms": 64, "thickness_A": 16.6, "surface_cell": {"a": 5.92, "b": 16.65, "gamma": 90.0}}}, "ground_state": {"method": "r²SCAN+rVV10", "program": "dft", "energy_above_hull_meV_per_atom": 20, "magnetic_order": "none"}, "run_times": {"this_property": ["The learned potential PET-OMat, first guess at the structure, which DFT may not use (8 atoms): 9 s on 4 vCPUs (AMD EPYC).", "The learned potential PET-OMat, screening and relaxations of candidate slabs, 3 runs (at most 128 atoms): from 48 s (1 face) to 6.7 min (13 faces) on 16 vCPUs, summing to 8.3 min.", "r²SCAN+rVV10 single point, 5 runs (cell with vacuum): from 18 s (40 atoms, 3 k-points) to 69 s (64 atoms, 8 k-points) on 16 vCPUs (Intel Xeon), summing to 3.2 min.", "r²SCAN+rVV10 single point, 8 runs: from 10 s (8 atoms, 96 k-points) to 72 s (40 atoms, 8 k-points, cell with vacuum) on 4 vCPUs, summing to 5.0 min.", "r²SCAN+rVV10 relaxation in a fixed cell, 2 runs (cell with vacuum): 32 s (24 atoms, 9 k-points, 4 steps) and 2.5 min (40 atoms, 3 k-points, 5 steps) on 4 vCPUs.", "r²SCAN+rVV10 relaxation in a fixed cell, 4 runs (cell with vacuum): from 29 s (24 atoms, 9 k-points, 6 steps) to 77 s (64 atoms, 3 k-points, 5 steps) on 16 vCPUs (Intel Xeon), summing to 3.1 min.", "r²SCAN+rVV10 single point with band energies, 3 runs (cell with vacuum): from 81 s (32 atoms, 16 k-points, bands at 28 k-points) to 4.4 min (64 atoms, 8 k-points, bands at 18 k-points) on 16 vCPUs (Intel Xeon), summing to 7.2 min.", "r²SCAN+rVV10 single point with band energies, 2 runs (8 atoms, bands at 1 k-point): 9 s (32 k-points) and 11 s (75 k-points) on 4 vCPUs (Intel Xeon).", "HSE06 single point (8 atoms, 75 k-points): 11 s on 16 vCPUs (AMD EPYC).", "HSE06 single point, 3 runs (cell with vacuum): from 26 s (24 atoms, 4 k-points) to 2.5 min (40 atoms, 3 k-points) on 16 vCPUs (Intel Xeon), summing to 4.9 min.", "Together these used 7.7 vCPU-hours.", "These runs were for 3 cuts of its faces together."]}}